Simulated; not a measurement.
{"formula": "KSr2InBr6", "space_group": "R3", "property": "refractive index and optical absorption", "method": {"name": "r²SCAN+rVV10 by independent particles, moved to HSE06's gap, without excitons, local fields, phonons or spin–orbit coupling", "program": "dft", "known_error": "In our tests on 54 crystals with direct gaps over 1.2 eV, it missed the refractive index measured below the gap by 3% on average, while Abbe numbers were about a quarter too high, and absorption near the edge was often only half the measured."}, "notes": ["The onsets rest on HSE06's gap, which is too narrow in such halides, and leave out excitons, which lower a real edge and so take back part of that error. In our tests on five, that gap lay from 1.5 eV under the measured edge of absorption to 0.3 above it.", "Coordinates of k are in the reciprocal axes of the conventional cell.", "The remaining notes are on the crystal's structure and ground state.", "The gap of a halide in r²SCAN+rVV10 is typically 25 to 35% too narrow, by our tests."], "values": {"refractive_index_at_long_wavelengths": 1.78, "electronic_permittivity": 3.18, "refractive_index_at_589_nm": 1.83, "refractive_index_at_589_nm_by_polarisation": {"across c": 1.84, "along c": 1.82}, "birefringence_at_long_wavelengths": 0.022, "birefringence_at_589_nm": 0.024, "abbe_number": 22, "onset_of_direct_absorption_at_1_per_μm_eV": 4.29, "onset_above_band_gap_eV": 0.01, "onset_of_direct_absorption_at_10_per_μm_eV": 4.63, "direct_absorption_at_589_nm_per_μm": 0, "efficiency_of_an_ideal_solar_cell_0.5_μm_thick_by_direct_absorption_percent": 0.0}, "structure": {"cell": {"a": 8.076, "c": 20.028}, "sites": [["K", "3a", 0, 0, 0], ["Sr", "3a", 0, 0, 0.2152], ["Sr", "3a", 0, 0, 0.7138], ["In", "3a", 0, 0, 0.4992], ["Br", "9b", 0.0614, 0.3593, 0.2833], ["Br", "9b", 0.0676, 0.7143, 0.7863]], "relaxed_in": "r²SCAN+rVV10", "starting_structure": "a calculated one from the Alexandria database"}, "ground_state": {"method": "r²SCAN+rVV10", "program": "dft", "energy_above_hull_meV_per_atom": 69, "magnetic_order": "none"}, "notes_on_the_results": {"notes": ["Every transition is moved up by 0.55 eV, which makes the least direct gap 4.27 eV, as in HSE06. That is also its band gap.", "The transition across r²SCAN+rVV10's least direct gap, at the zone-boundary point k = (0, 0, 1.5), is allowed: its Kane energy 2|p|²/m is 1.33 eV, as a mean over polarisations (0.00 across c and 4.0 along c).", "Some polarisation reaches 1 per μm at 4.27 eV, and at 4.58 eV all of them do, a spread of 0.30 eV. By axis, it is first reached at 4.58 eV across c and 4.27 eV along c.", "Up to 11 eV, the mean ε₂, smoothed by 0.1 eV, has 6 peaks, of which the lowest in energy and the most prominent are 2.3 at 4.8 eV, 2.6 at 5.3 eV, 4.2 at 7.7 eV and 3.3 at 9.0 eV."]}, "run_times": {"this_property": ["HSE06 single point with band energies (10 atoms, 16 k-points, bands at 2 k-points): 12 s on 16 vCPUs (AMD EPYC).", "r²SCAN+rVV10 single point with independent-particle optics (10 atoms, 4×4×4 k-mesh, 116 bands, k·p interpolation between the k-points): 62 s on 4 vCPUs (Intel Xeon).", "r²SCAN+rVV10 single point with independent-particle optics (10 atoms, 4×4×4 k-mesh, 1 k-point for the optics, 40 empty bands): 51 s on 4 vCPUs (Intel Xeon).", "Together these used 11 vCPU-minutes."]}}